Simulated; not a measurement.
{"formula": "Ni4IrSn", "space_group": "C2/m", "property": "Bader charges", "method": {"name": "r²SCAN, with Bader's analysis of the density", "program": "our DFT code", "known_error": "In our tests on over 100 crystals, our DFT code's and VASP's mean charges of an element differed by 0.01 e in the median, and by about 0.3 e at most, in perchlorates, where our DFT code's match a calculation with all the electrons."}, "notes": ["Sites are numbered by element in the order of the structure's list, and are given only where an element's atoms differ by 0.05 e or more.", "A Bader charge is not an oxidation state: in a salt it's usually smaller, and in an alloy it also counts how the atoms share the space.", "Our own script averages the atoms' charges, and gives any maximum of the density on a bond between two like atoms of a non-metal or metalloid to those atoms.", "Electrons between the atoms, as in an electride, count as an atom's unless the density has a maximum there.", "The values leave out spin–orbit coupling."], "caution": "The crystal's structure or ground state is in some doubt; see the notes after the results.", "structure": {"cell": {"a": 4.49, "b": 7.807, "c": 4.465, "beta": 105.74}, "sites": [["Ni", "4g", 0, 0.324, 0], ["Ni", "4h", 0, 0.1669, 0.5], ["Ir", "2a", 0, 0, 0], ["Sn", "2d", 0, 0.5, 0.5]], "relaxed_in": "r²SCAN", "starting_structure": "a calculated one from the Alexandria database"}, "values": {"mean_charges_e": {"Ni": -0.01, "Ir": -0.68, "Sn": 0.71}, "charges_of_unlike_sites_e": {"Ni1": 0.03, "Ni2": -0.04}, "mean_basin_volumes_Å3": {"Ni": 11.0, "Ir": 17.1, "Sn": 14.2}}, "ground_state": {"method": "r²SCAN", "program": "our DFT code", "energy_above_hull_meV_per_atom": 71, "magnetic_order": "antiferromagnetic", "kind_of_order_is_decided_in_this_method": false}, "notes_on_the_results": {"notes": ["The remaining notes are on the crystal's structure and ground state.", "The magnetic order is undecided, since the lowest states are too close to rank with confidence. DFT often gives a metal weak moments that the real one lacks, so this one's may not be real.", "The moments vanish in a run with spin–orbit coupling, so the magnetic order that is given may exist only without it."]}, "run_times": {"this_property": ["Our DFT code, r²SCAN single point with Bader charges (12 atoms, 675 k-points, spin-polarised): 47 s on 16 vCPUs (AMD EPYC)."]}}